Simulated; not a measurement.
{"formula": "Fr2KCrCl6", "space_group": "Fm-3m", "property": "magnetic ground state among collinear orders", "method": {"name": "r²SCAN+U+rVV10 (U = 1 eV on Cr)", "program": "dft", "known_error": "On oxides and halides with a U in our tests, it told rightly whether a magnet has a net moment or is an antiferromagnet in 158 of 184, missed measured ordered moments by 0.3 μB on average, and gave an order to 10 of 11 that really have none."}, "notes": ["The moments are spins alone, and a site's is that within a sphere whose radius is about 0.4 of its atom's shortest bond.", "The values with spin–orbit coupling rest on a further run, with no atom moved and the spins started along c. All the others leave it out.", "Nearly all the compounds of Fr from which the hull is built are copies of like elements' compounds, so a missing competing phase is likelier than usual.", "In our tests on five chlorides and bromides, the gap in r²SCAN with a U was up to 1.5 eV too narrow."], "caution": "Some of these results are doubtful; see the notes after them.", "values": {"magnetic_order": "antiferromagnetic", "kind_of_order_is_decided_in_this_method": true, "net_moment_μB_per_formula_unit": 0.0, "site_moments_μB": {"Cr": [2.73, -2.73]}, "with_spin_orbit": {"sizes_of_spin_moments_μB": {"Cr": 2.73}}, "without_it_on_the_same_k_points": {"sizes_of_spin_moments_μB": {"Cr": 2.73}}, "list_of_orders": [{"order": "the ground state's order (spins opposed in 2/3 of the Cr–Cr pairs at 7.52 Å)", "energy_meV_per_magnetic_atom": -0.6}, {"order": "spins opposed in half of the Cr–Cr pairs at 7.52 Å", "energy_meV_per_magnetic_atom": -0.6}, {"order": "parallel spins", "energy_meV_per_magnetic_atom": 0}, {"order": "no moments", "energy_meV_per_magnetic_atom": 3610}]}, "structure": {"cell": {"a": 10.63}, "sites": [["Fr", "8c", 0.25, 0.25, 0.25], ["K", "4a", 0, 0, 0], ["Cr", "4b", 0.5, 0.5, 0.5], ["Cl", "24e", 0.278, 0, 0]], "relaxed_in": "r²SCAN+U+rVV10 (U = 1 eV on Cr)", "starting_structure": "a guess, made by putting other elements into another crystal's structure, with its cell estimated from like compounds, by learned potentials and a fit to DFT's volumes"}, "ground_state": {"method": "r²SCAN+U+rVV10", "program": "dft", "energy_above_hull_meV_per_atom": 0}, "notes_on_the_results": {"notes": ["By their coarse meshes of k-points, the list's energies can be several meV off.", "Spins are opposed in 2/3 of the Cr–Cr pairs at 7.52 Å and in none at 10.63 Å. The spins form alternating (100) layers, 5.3 Å apart. With its spins parallel, the net moment is 3.00 μB per formula unit, which counts the spin outside the spheres too. The spins lie 7.5 Å or more apart and hardly couple, so they would be paramagnetic at all but the lowest temperatures.", "This is the lowest state found from four collinear starts. The list's distances and energies, per Cr, are from rougher runs with fewer k-points, on the structure relaxed from parallel spins. With the full k-points, and relaxed only where that promised a gain, this state lies 0.6 meV per Cr below parallel spins. Relaxing this order promised next to no gain, so its structure is the one to which the parallel start relaxed. In the list, the state at +3610 is a metal."]}}